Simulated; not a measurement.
{"formula": "Ca3ThZr2N6", "space_group": "C2/m", "property": "effective masses", "method": {"name": "r²SCAN without spin–orbit coupling or phonons, as the bare bands' conductivity masses, averaged over each edge's carriers at 300 K", "program": "The DFT code and BoltzTraP2 26.3.1", "known_error": "We have no test on the bands of thorium, whose masses depend strongly on the functional."}, "notes": ["A carrier's mass is the harmonic mean over directions.", "The distance to the next band is the least at one k-point, among the states within 0.1 eV of the edge.", "In reality an actinide's 5f bands are much changed by spin–orbit coupling and by correlation, which are left out, so the figures for any edge that is made of them are only a rough guide.", "Coordinates of k are in the reciprocal axes of the conventional cell.", "The remaining notes are on the crystal's structure and ground state.", "The gap in r²SCAN is typically 20 to 30% too narrow, by our tests."], "values": {"electron_mass_mₑ": 0.39, "electron_masses_by_direction_mₑ": {"along [101]": 0.32, "along b": 0.35, "at 2° from [10−1]": 0.61}, "electron_density_of_states_mass_mₑ": 0.63, "effective_density_of_conduction_states_at_300_K_per_cm3": 1.3e+19, "conduction_bottom_at": "zone-boundary point k = (0, 1, 0)", "distance_to_the_next_conduction_band_eV": 1.04, "hole_mass_mₑ": 1.0, "hole_masses_by_direction_mₑ": {"at 3° from the normal to the bc plane": 0.79, "at 3° from c": 0.96, "along b": 1.5}, "hole_density_of_states_mass_mₑ": 1.4, "effective_density_of_valence_states_at_300_K_per_cm3": 4.1e+19, "valence_top_at": "Γ", "distance_to_the_next_valence_band_eV": 0.05}, "structure": {"cell": {"a": 5.95, "b": 10.309, "c": 5.986, "beta": 109.29}, "sites": [["Ca", "2a", 0, 0, 0], ["Ca", "4g", 0, 0.3293, 0], ["Th", "2d", 0, 0.5, 0.5], ["Zr", "4h", 0, 0.1664, 0.5], ["N", "4i", 0.2208, 0, 0.7182], ["N", "8j", 0.2478, 0.3244, 0.7166]], "relaxed_in": "r²SCAN", "starting_structure": "a calculated one from the Alexandria database"}, "ground_state": {"method": "r²SCAN", "program": "dft", "energy_above_hull_meV_per_atom": 43, "magnetic_order": "none"}, "run_times": {"this_property": ["r²SCAN single point with band energies, 5 runs (12 atoms, 60 k-points): from 6 s to 21 s (both of those: bands at 320 k-points) on 16 vCPUs, summing to 67 s.", "BoltzTraP2, band interpolation and Boltzmann transport (12 atoms, 6 bands, 616 irreducible k-points): 9 s on 4 vCPUs (Intel Xeon).", "Together these used 18 vCPU-minutes."]}}